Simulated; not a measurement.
{"formula": "BaPt2BiAs", "space_group": "P2_1/m", "property": "orbital make-up of the electronic states", "method": {"name": "r²SCAN, with Löwdin's projections of the states", "program": "our DFT code", "known_error": "In our tests on 61 crystals, our DFT code and VASP agreed within 0.05 eV on a centre and 1 point on a share nine times in ten, but another choice of orbitals often changes a share by 10 to 60% of itself, and typically moves a centre by 0.1 eV, or by 0.3 for an early metal's d and 0.7 for a metal's p."}, "notes": ["Our DFT code projects the states on free atoms' orbitals, made orthogonal by Löwdin's method, and our own script averages over energy, so counts and shares are approximate.", "A shell's centre is the mean energy of the middle 80% of its filled states, over all its element's atoms, and its marks are the means around their 10% and 90% points. Its count includes its share of the bonds, so a formally empty shell has one too.", "Energies are from the Fermi level, and states are counted down to −12 eV, or −17 for Ba 5p, Bi 6s, Bi 6p, As 4s and As 4p. A shell may have gaps between its marks, so its centre is a mean and needn't be a level. Weight in a distant band can pull a mark far out, and the centre too.", "Densities of states are of both spins, and are converged to about 5%, except beside narrow peaks and in dips. Those at the Fermi level are averaged over about 0.1 eV, so beside a steep edge they take in its tail.", "The rest of the states lies in shells that aren't named, such as most elements' outer s, or in no orbital, as between the atoms. Most metals' empty p shells aren't projected on, so their neighbours' counts and shares take in part of that weight.", "The empty d shell of Ba is projected on for the shares, and not for the counts.", "The d shell of Ba is wide enough to take in part of the neighbours' states, so its weight at the Fermi level can be too high.", "These states are calculated without spin–orbit coupling, which would split Ba 5p, Bi 6p and Pt 5d."], "caution": "The crystal's structure or ground state is in some doubt; see the notes after the results.", "values": {"filled_shells": {"Ba 5p": {"electrons_per_atom": 6.0, "centre_eV": -13.66, "lower_mark_eV": -13.9, "upper_mark_eV": -12.8}, "Pt 5d": {"electrons_per_atom": 9.1, "centre_eV": -3.25, "lower_mark_eV": -5.2, "upper_mark_eV": -1.6}, "Bi 6s": {"electrons_per_atom": 1.9, "centre_eV": -11.12, "lower_mark_eV": -12.8, "upper_mark_eV": -5.0}, "Bi 6p": {"electrons_per_atom": 3.4, "centre_eV": -3.32, "lower_mark_eV": -6.5, "upper_mark_eV": -0.6}, "As 4s": {"electrons_per_atom": 1.7, "centre_eV": -11.58, "lower_mark_eV": -12.8, "upper_mark_eV": -5.9}, "As 4p": {"electrons_per_atom": 3.8, "centre_eV": -3.83, "lower_mark_eV": -6.3, "upper_mark_eV": -0.6}}, "states_at_the_fermi_level_per_eV_per_atom": 0.67, "mean_states_per_eV_per_atom_in_ranges_from_the_fermi_level": {"−1.5 to 0 eV": 0.5, "−0.3 to 0 eV": 0.58, "0 to 0.3 eV": 0.53, "0 to 1.5 eV": 0.36}, "shares_at_the_fermi_level_percent": {"Pt 5d": 34, "As 4p": 26, "Bi 6p": 18, "Ba 5d": 11, "Bi 6s": 1, "As 4s": 1, "the rest": 8}, "states_at_the_fermi_level_per_eV_per_atom_of_its_element": {"Ba 5d": 0.38, "Pt 5d": 0.57, "Bi 6s": 0.048, "Bi 6p": 0.6, "As 4s": 0.04, "As 4p": 0.88}}, "structure": {"cell": {"a": 5.222, "b": 4.517, "c": 10.603, "beta": 85.52}, "sites": [["Ba", "2e", 0.2115, 0.25, 0.2795], ["Pt", "2e", 0.2792, 0.25, 0.8595], ["Pt", "2e", 0.6473, 0.25, 0.4669], ["Bi", "2e", 0.7543, 0.25, 0.9879], ["As", "2e", 0.2655, 0.25, 0.6297]], "relaxed_in": "r²SCAN", "starting_structure": "a calculated one from the Open Quantum Materials Database"}, "ground_state": {"method": "r²SCAN", "program": "our DFT code", "energy_above_hull_meV_per_atom": 47, "magnetic_order": "none"}, "notes_on_the_results": {"notes": ["Within 1.5 eV of the Fermi level the density of states, per eV and atom and averaged over about 0.1 eV, is highest (0.72) at −0.05 eV. It stays above half of that from −0.38 to +0.38 eV. Within 1.5 eV of the Fermi level it is lowest (0.22) at +1.20 eV.", "The remaining notes are on the crystal's structure and ground state.", "The crystal's relaxation moved far from the starting structure."]}, "run_times": {"this_property": ["Our DFT code, r²SCAN single point with density of states, 2 runs (10 atoms, 224 k-points, 1,365-point k-mesh for the density of states): 32 to 90 s each on 16 vCPUs.", "Of these, the runs added for the analysis of the shells (methods run: r²SCAN) used 24 vCPU-minutes.", "Of these, the runs added for the analysis of the Fermi level (methods run: r²SCAN) used 8.5 vCPU-minutes.", "A calculation may also rest on runs that weren't added for it."]}}